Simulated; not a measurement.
{"formula": "Y4Al4O11", "space_group": "Pm", "property": "electric field gradients and quadrupole couplings", "method": {"name": "r²SCAN", "program": "dft", "known_error": "In our tests on 74 crystals, 83 quadrupole couplings of various elements lay typically 10% from the measured ones, and within 25% four times in five, though small ones can be far off."}, "notes": ["The gradients are for atoms at rest. Vzz is the tensor's principal value of largest size. A coupling is the size of eQVzz/h, for the isotope's tabulated quadrupole moment Q (Stone, IAEA, INDC(NDS)-0833, 2021). A site's number counts its element's sites in the structure's order.", "The remaining notes are on the crystal's structure and ground state.", "The gap in r²SCAN is typically 20 to 30% too narrow, by our tests."], "caution": "Some of these results are doubtful; see the notes after them.", "structure": {"cell": {"a": 5.176, "b": 7.346, "c": 5.321, "beta": 90.16}, "sites": [["Y", "1a", 0, 0, 0], ["Y", "1a", 0.4789, 0, 0.5011], ["Y", "1b", 0.4996, 0.5, 0.6038], ["Y", "1b", 0.9801, 0.5, 0.1088], ["Al", "2c", 0.4905, 0.2509, 0.0527], ["Al", "2c", 0.9896, 0.2525, 0.554], ["O", "1a", 0.571, 0, 0.075], ["O", "1a", 0.9085, 0, 0.5735], ["O", "1b", 0.4084, 0.5, 0.0314], ["O", "2c", 0.1967, 0.2087, 0.2599], ["O", "2c", 0.2845, 0.208, 0.7585], ["O", "2c", 0.6969, 0.2939, 0.3463], ["O", "2c", 0.7841, 0.2918, 0.8473]], "relaxed_in": "r²SCAN", "starting_structure": "a calculated one from the Open Quantum Materials Database"}, "values": {"sites": {"Y1": {"Vzz_1e21_V_per_m2": -6.53, "asymmetry": 0.51}, "Y2": {"Vzz_1e21_V_per_m2": -6.87, "asymmetry": 0.41}, "Y3": {"Vzz_1e21_V_per_m2": 8.31, "asymmetry": 0.8}, "Y4": {"Vzz_1e21_V_per_m2": -4.27, "asymmetry": 0.94}, "Al1": {"Vzz_1e21_V_per_m2": 0.44, "asymmetry": 0.76, "Vzz_axis": "towards a neighbouring O", "isotope": "27Al", "quadrupole_coupling_size_MHz": 1.57, "highest_NQR_line_MHz": 0.433}, "Al2": {"Vzz_1e21_V_per_m2": 0.46, "asymmetry": 0.81, "Vzz_axis": "at 88° to its shortest bond (to O)", "isotope": "27Al", "quadrupole_coupling_size_MHz": 1.65, "highest_NQR_line_MHz": 0.449}, "O1": {"Vzz_1e21_V_per_m2": 2.63, "asymmetry": 0.39, "isotope": "17O", "quadrupole_coupling_size_MHz": 1.63, "highest_NQR_line_MHz": 0.475}, "O2": {"Vzz_1e21_V_per_m2": 2.68, "asymmetry": 0.43, "isotope": "17O", "quadrupole_coupling_size_MHz": 1.66, "highest_NQR_line_MHz": 0.482}, "O3": {"Vzz_1e21_V_per_m2": 2.58, "asymmetry": 0.49, "isotope": "17O", "quadrupole_coupling_size_MHz": 1.6, "highest_NQR_line_MHz": 0.46}, "O4": {"Vzz_1e21_V_per_m2": 2.78, "asymmetry": 0.68, "isotope": "17O", "quadrupole_coupling_size_MHz": 1.72, "highest_NQR_line_MHz": 0.479}, "O5": {"Vzz_1e21_V_per_m2": -2.68, "asymmetry": 0.91, "isotope": "17O", "quadrupole_coupling_size_MHz": 1.66, "highest_NQR_line_MHz": 0.445}, "O6": {"Vzz_1e21_V_per_m2": 3.16, "asymmetry": 0.91, "isotope": "17O", "quadrupole_coupling_size_MHz": 1.96, "highest_NQR_line_MHz": 0.525}, "O7": {"Vzz_1e21_V_per_m2": -2.86, "asymmetry": 0.99, "isotope": "17O", "quadrupole_coupling_size_MHz": 1.77, "highest_NQR_line_MHz": 0.468}}}, "ground_state": {"method": "r²SCAN", "program": "dft", "energy_above_hull_meV_per_atom": 81, "magnetic_order": "none"}, "notes_on_the_results": {"notes": ["By Löwdin's projections, Al1's p orbital along the axis of Vzz holds 0.45 electrons, and the two across it 0.46 each on average; Al2's p orbital along the axis of Vzz holds 0.51 electrons, and the two across it 0.50 each on average. These counts move charge from anions to cations, so they compare only between sites with like neighbours, and to about 0.03 electron. In our tests an imbalance of under 0.2 electron followed the gradient poorly.", "Where the asymmetry is near 1, Vzz's sign and axis say little."]}, "run_times": {"this_property": ["r²SCAN single point with electric field gradients (19 atoms, 200 k-points): 12 s on 16 vCPUs (AMD EPYC).", "r²SCAN single point (19 atoms, 200 k-points): 15 s on 16 vCPUs (AMD EPYC).", "Together these used 7.2 vCPU-minutes."]}}